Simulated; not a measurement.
{"formula": "Cr2IrPt", "space_group": "Pmm2", "property": "magnetic ordering temperature, exchange couplings and magnons", "method": {"name": "r²SCAN linear response, with a classical Monte Carlo", "program": "The DFT code and UppASD 6.0.2"}, "notes": ["The spins are turned slightly, with all the electrons free to relax, and the energy is mapped on E = −Σ J e·e over pairs of unit vectors, so a positive J favours parallel spins.", "The Curie–Weiss temperature is much rougher than an ordering temperature, and can have the wrong sign where couplings compete.", "A coupling's neighbours are the number of such pairs that an atom of its first site has, on average.", "An element's sites are numbered as they come in the structure.", "The values leave out spin–orbit coupling.", "The remaining notes are on the crystal's structure and ground state.", "r²SCAN puts the magnetic metals Cr, Fe and Co too low in energy beside many of their compounds, so one that has been made can seem unstable, most of all where that element is among its competing phases.", "r²SCAN can give a metal moments that are too large, or that the real one lacks, and can choose the wrong order.", "r²SCAN's large moments on Cr made several metals' volumes over 5% too large in our tests."], "caution": "Some of these results are doubtful; see the notes after them.", "values": {"neel_temperature_K": 942, "mean_field_temperature_K": 1370, "curie_weiss_temperature_K": -1550, "model_keeps_the_order": true, "magnon_bandwidth_meV": 375, "fastest_magnon_speed_km_per_s": 110, "slowest_magnon_speed_km_per_s": 78, "mean_spins_with_what_they_induce_μB": {"Cr1": 2.66, "Cr2": 2.56}, "chief_couplings": [{"pair": "Cr1–Cr1", "distance_Å": 2.73, "neighbours": 2, "spins": "opposed", "J_meV": -84.5}, {"pair": "Cr1–Cr1", "distance_Å": 4.37, "neighbours": 2, "spins": "parallel", "J_meV": -37.3}, {"pair": "Cr1–Cr1", "distance_Å": 5.42, "neighbours": 4, "spins": "parallel", "J_meV": 17.1}, {"pair": "Cr2–Cr2", "distance_Å": 2.73, "neighbours": 2, "spins": "opposed", "J_meV": -68.3}, {"pair": "Cr2–Cr2", "distance_Å": 4.37, "neighbours": 2, "spins": "parallel", "J_meV": -44.3}, {"pair": "Cr1–Cr2", "distance_Å": 2.73, "neighbours": 2, "spins": "opposed", "J_meV": -73.9}, {"pair": "Cr1–Cr2", "distance_Å": 3.74, "neighbours": 2, "spins": "parallel", "J_meV": 5.2}, {"pair": "Cr1–Cr2", "distance_Å": 3.86, "neighbours": 4, "spins": "parallel", "J_meV": -7.2}]}, "structure": {"cell": {"a": 2.73, "b": 4.369, "c": 4.685}, "sites": [["Cr", "1a", 0, 0, 0], ["Cr", "1b", 0, 0.5, 0.3512], ["Ir", "1c", 0.5, 0, 0.4984], ["Pt", "1d", 0.5, 0.5, 0.8513]], "relaxed_in": "r²SCAN", "starting_structure": "a calculated one from the Alexandria database"}, "ground_state": {"method": "r²SCAN", "program": "dft", "energy_above_hull_meV_per_atom": 63, "magnetic_order": "antiferromagnetic"}, "notes_on_the_results": {"notes": ["In this calculation it is a metal.", "All of one atom's couplings add up to: Cr1 +376, Cr2 +331 meV. In such a sum each counts as positive where it favours this order. The model fades them out between 12 and 24 Å, and each sum is of the faded ones, though the chief couplings are given whole. Couplings that aren't listed change these sums markedly. In the model, parallel spins lie 377 meV per spin above this order, with the structure held.", "In the model this order is stable against every small turn, so no spiral, canting or other order lies lower.", "Couplings that oppose this order cancel 39% of those that favour it. The Monte Carlo's figure is sensitive to errors in that share.", "The magnons are from linear spin-wave theory without anisotropy. The higher magnons would be broadened by the electrons' spin flips.", "The response is on a k-mesh of 891 points, with a smearing of 0.1 eV.", "A metal's distant couplings converge slowly. In our test on 142 metals of up to 16 atoms, by the force theorem, a k-mesh 1.5 times as fine, with the couplings faded out by 36 Å, changed the mean-field temperature by a median 1%. It changed those stiffnesses and magnon speeds that we would give as values by a median 3%, and one in ten by over 14%, and it reversed the order's stability against small turns in 9 of the metals."]}, "run_times": {"this_property": ["r²SCAN single point (8 atoms, 120 k-points, spin-polarised, light settings): 31 s on 4 vCPUs (Intel Xeon).", "r²SCAN single point with exchange couplings (8 atoms, 891 k-points, spin-polarised): 9.0 min on 16 vCPUs (Intel Xeon).", "UppASD, classical Heisenberg Monte Carlo temperature scan with the model's ground state and spin waves (4 spins and 4,188 couplings per cell, supercells of some thousands of spins): 8.2 min on 4 vCPUs (AMD EPYC).", "Together these used 3.0 vCPU-hours."]}}